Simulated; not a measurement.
{"formula": "BaZnP2O7", "space_group": "P-1", "property": "point defect", "of": {"defect": "O vacancy", "site": ["O", "2i", 0.0677, 0.8857, 0.2974]}, "method": {"name": "r²SCAN supercell at one k-point, searched from several starting structures in PBEsol, corrected for its size, and set against HSE06's band edges", "program": "VASP 6.6.1, with our DFT code for the band edges and the permittivity, and pydefect 0.10.1 for the correction", "known_error": "Seven anion vacancies' levels were 0.6 eV from measured ones on average; formation energies were 0.5 eV off for Schottky and Frenkel pairs, nearly all in halides, and a like calculation of neutral oxygen vacancies was 0.8 eV off."}, "notes": ["The remaining notes are on the crystal's structure and ground state.", "The gap in r²SCAN is typically 20 to 30% too narrow, by our tests."], "caution": "Some of these results are doubtful; see the notes after them.", "values": {"host_band_gap_eV": 6.51, "stable_charges": [2, 0, -1, -2], "transition_levels": [{"charges": "+2/0", "above_valence_band_eV": 2.97, "below_conduction_band_eV": 3.54}, {"charges": "0/-1", "above_valence_band_eV": 6.18, "below_conduction_band_eV": 0.33}, {"charges": "-1/-2", "above_valence_band_eV": 6.31, "below_conduction_band_eV": 0.19}], "formation_energy_with_fermi_level_at_valence_band_top_eV": {"+2": -4.53, "+1": -0.72, "0": 1.42, "-1": 7.59, "-2": 13.91}, "formation_energy_with_fermi_level_in_mid_gap_eV": 1.42, "growth_for_these_energies": {"favours_the_defect": "most", "chemical_potentials_from_elements_at_0_K_eV": {"O": -3.31}, "in_equilibrium_with": ["solid BaZn₂(PO₄)₂ from the Materials Project", "solid Ba₂P₂O₇ from the Materials Project", "solid ZnP₂ from the Materials Project"]}, "opposite_growth": {"chemical_potentials_from_elements_at_0_K_eV": {"O": -1.1}, "in_equilibrium_with": ["O₂ gas at 1000 K and 1 bar"], "adds_to_formation_energy_eV": 2.21}, "unpaired_electrons": {"+2": 0, "0": 0, "-1": 1, "-2": 0}, "capture_of_a_carrier": {"charge_before": -1, "captures": "hole", "zero_phonon_line_eV": 6.18, "relaxation_energy_eV": 1.5, "mean_phonon_energy_meV": 58, "huang_rhys_factor": 25.8, "classical_barrier_to_nonradiative_capture_eV": 3.64, "emission_peak_if_radiative_eV": 4.68, "emission_width_at_300_K_eV": 0.77}}, "structure": {"cell": {"a": 5.311, "b": 7.357, "c": 7.595, "alpha": 102.57, "beta": 92.5, "gamma": 94.11}, "sites": [["Ba", "2i", 0.2018, 0.2765, 0.4317], ["Zn", "2i", 0.2007, 0.1119, 0.8946], ["P", "2i", 0.2972, 0.7689, 0.2855], ["P", "2i", 0.2949, 0.6887, 0.8998], ["O", "2i", 0.0677, 0.8857, 0.2974], ["O", "2i", 0.1112, 0.8447, 0.9061], ["O", "2i", 0.2153, 0.5218, 0.7534], ["O", "2i", 0.2702, 0.6275, 0.0901], ["O", "2i", 0.2951, 0.6521, 0.426], ["O", "2i", 0.4315, 0.2311, 0.1031], ["O", "2i", 0.4559, 0.1087, 0.7033]], "relaxed_in": "r²SCAN", "starting_structure": "a measured one from the Crystallography Open Database"}, "ground_state": {"method": "r²SCAN", "program": "our DFT code", "energy_above_hull_meV_per_atom": 0, "magnetic_order": "none"}, "notes_on_the_results": {"notes": ["Charges from +2 to −2 were calculated, in a supercell of 88 atoms whose images lie 10.3 Å apart. There, at one mean-value k-point, away from Γ, VASP relaxed twelve defect structures with PBEsol, and then, with r²SCAN, the best at each charge that the defect held. A relaxation stops, often at its first step in the second functional, once it is predicted to gain under 4 meV more in the first or 8 meV in the second, and that gain is counted. One that runs out of steps may have up to 50 meV left. The size correction (after Kumagai and Oba) uses a static permittivity of 7.0 to 10.5 by axis. Of three sites it is on the one that is lowest at a charge of +2, by 1.14 and 2.13 eV in PBEsol. Its other charges were started only there, and on another site its levels may differ. Of the seven sites that O has, only three were calculated.", "Aligned by the mean electrostatic potential, HSE06's valence-band top lies 0.87 eV below r²SCAN's, and its conduction-band bottom 0.40 eV above r²SCAN's, whose gap is 5.24 eV with the supercell's settings. Unless it is said below, a deep level stays put while those edges move, so its depth changes by that edge's shift.", "The level (+2/0) takes more than one electron at once (negative U), and there the charge +1 lies 0.83 eV higher.", "At a charge of +2, one P atom nearby moves 1.2 Å away from the site, and then has 4 O at 1.48 to 1.66 Å. At a charge of 0, its nearest P (at first 1.54 Å away) moves about 0.35 Å inwards. At a charge of −1, with one unpaired electron and 49% of the atoms' spin on one Zn, its nearest P (at first 1.54 Å away) moves about 0.3 Å inwards. At a charge of −2, its nearest P (at first 1.54 Å away) moves about 0.15 Å inwards.", "At a charge of −1 the defect can capture a hole from the valence-band top, which frees 6.18 eV. The atoms then move, by 4.9 amu^½ Å in mass-weighted distance, and give 1.50 eV to phonons, so the emission peaks at 4.68 eV. Of that relaxation, 0.43 eV is the correction for the cell's size, mostly for the ions' polarisation beyond it. The motion and its forces are only those within the cell. By the forces that set off that motion, the phonons' mean energy is 58 meV, and so the Huang–Rhys factor is 26. That makes the band 0.70 eV wide at half its height in the cold, and 0.77 eV at 300 K. The two states' parabolas cross 3.6 eV up, which is the classical barrier to capture without light. Any error in HSE06's gap passes into these energies. Stiff modes rule the phonons' mean energy, so the Huang–Rhys factor is a lower bound. The hole is taken from its band's edge, though by this method it first traps itself in this crystal, by 0.73 eV, which would lower the zero-phonon line by as much. In our tests in GaN, this method's emission peaks were 0.15 to 0.9 eV too low.", "That near the conduction-band bottom, and at so high a charge, (−1/−2) may not lie in the gap at all, given the error of the correction for the cell's size.", "O₂ is taken as no richer than at 1000 K and 1 bar, and all else is at 0 K. With the Fermi level less than 2.26 eV above the valence-band top its energy is below zero, so it would form until it had pushed the Fermi level back.", "The level (0/−1) lies inside r²SCAN's own conduction band, and would leave the gap if it moved with that edge to HSE06's. The level (−1/−2) lies inside r²SCAN's own conduction band, and would leave the gap if it moved with that edge to HSE06's. By this method, the last electron at a charge of −1 and −2 is bound hardly more deeply, if at all, than one that traps itself in the perfect crystal, which gains 0.44 eV with its self-interaction avoided. So it may belong or pass to the host, and those charges may not be stable. The charge −1 is stable by only 0.07 eV, which is within this method's error, so it may not be stable at all. Only the nearest neighbours are listed, so longer bonds may be left out. HSE06 often makes so wide a gap too narrow, by a few tenths of an eV or, in the widest, by over 2 eV, so levels may lie further from one edge or both than is given, and one just inside the true gap may be missed. The edges' error also passes into the formation energies of charged states, and of those with a shallow or localised carrier."]}, "run_times": {"this_property": ["Our DFT code, r²SCAN single point (22 atoms, 36 k-points): 15 s on 4 vCPUs (AMD EPYC).", "Our DFT code, HSE06 single point with band energies (22 atoms, 24 k-points, bands at 1 k-point): 89 s on 16 vCPUs (AMD EPYC).", "Our DFT code, r²SCAN single point with band energies (22 atoms, 72 k-points, bands at 4 k-points): 10 s on 16 vCPUs (AMD EPYC).", "Our DFT code, r²SCAN DFPT Γ-point phonons, permittivity and Born charges with their ground state (22 atoms, 36 k-points, further k-points of its own for the field's response): 50 s on 16 vCPUs (AMD EPYC).", "pydefect, finite-size charge corrections, 15 runs: 2 to 3 s each on 4 vCPUs (AMD EPYC), summing to 37 s.", "Its runs, timed or not, include those on the perfect crystal, and any on an element, but not those behind its hull of competing phases."]}}